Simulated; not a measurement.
{"formula": "AlPS4", "space_group": "P-42c", "property": "point defect", "of": {"defect": "Cl on S's site"}, "method": {"name": "r²SCAN+rVV10 supercell at one k-point, searched from several starting structures in PBEsol, corrected for its size, and set against HSE06's band edges", "program": "VASP 6.6.1, with our DFT code for the band edges and the permittivity, and pydefect 0.10.1 for the correction", "known_error": "Twenty donors' levels were 0.15 eV from measured ones on average, but the seven deeper than 0.1 eV were 0.4 off and the worst 1.4; formation energies were 0.5 eV off for Schottky and Frenkel pairs, nearly all in halides, and a like calculation of neutral oxygen vacancies was 0.8 eV off."}, "notes": ["Charges from +1 to −1 were calculated, in a supercell of 48 atoms whose images lie 11.4 Å apart. There, at one mean-value k-point, away from Γ, VASP relaxed ten defect structures with PBEsol, and then, with r²SCAN+rVV10, the best at each charge that the defect held. A relaxation stops, often at its first step in the second functional, once it is predicted to gain under 4 meV more in the first or 8 meV in the second, and that gain is counted. One that runs out of steps may have up to 50 meV left. The size correction (after Kumagai and Oba) uses a static permittivity of 4.8 to 5.8 by axis.", "The remaining notes are on the crystal's structure and ground state.", "The gap in r²SCAN+rVV10 is typically 20 to 30% too narrow, by our tests."], "caution": "Some of these results are doubtful; see the notes after them.", "values": {"host_band_gap_eV": 3.73, "stable_charges": [1, 0, -1], "transition_levels": [{"charges": "+1/0", "above_valence_band_eV": 1.1, "below_conduction_band_eV": 2.63}, {"charges": "0/-1", "above_valence_band_eV": 2.01, "below_conduction_band_eV": 1.71}], "formation_energy_with_fermi_level_at_valence_band_top_eV": {"+1": 0.26, "0": 1.35, "-1": 3.37}, "formation_energy_with_fermi_level_in_mid_gap_eV": 1.35, "growth_for_these_energies": {"favours_the_defect": "most", "chemical_potentials_from_elements_at_0_K_eV": {"Cl": -1.41, "S": -0.11}, "in_equilibrium_with": ["solid AlCl₃ from the Materials Project", "solid Al₄(P₂S₆)₃ from the Materials Project"]}, "unpaired_electrons": {"+1": 0, "0": 1, "-1": 0}, "capture_of_a_carrier": {"charge_before": -1, "captures": "hole", "zero_phonon_line_eV": 2.01, "relaxation_energy_eV": 0.73, "mean_phonon_energy_meV": 35, "huang_rhys_factor": 20.8, "classical_barrier_to_nonradiative_capture_eV": 0.57, "emission_peak_if_radiative_eV": 1.29, "emission_width_at_300_K_eV": 0.49}}, "structure": {"cell": {"a": 5.678, "c": 8.967}, "sites": [["Al", "2a", 0, 0, 0.25], ["P", "2b", 0.5, 0, 0.25], ["S", "8n", 0.2042, 0.2764, 0.6235]], "relaxed_in": "r²SCAN+rVV10", "starting_structure": "a calculated one from the Materials Project"}, "ground_state": {"method": "r²SCAN+rVV10", "program": "our DFT code", "energy_above_hull_meV_per_atom": 0, "magnetic_order": "none"}, "notes_on_the_results": {"notes": ["Aligned by the mean electrostatic potential, HSE06's valence-band top lies 0.45 eV below r²SCAN+rVV10's, and its conduction-band bottom 0.34 eV above r²SCAN+rVV10's, whose gap is 2.94 eV with the supercell's settings. Unless it is said below, a deep level stays put while those edges move, so its depth changes by that edge's shift.", "At a charge of +1, it has 1 P at 2.24 Å and 1 Al at 2.30 Å, where S had 1 P at 2.06 Å and 1 Al at 2.26 Å. At a charge of 0, with one unpaired electron and 59% of the atoms' spin on one P and one S, it has 1 Al at 2.13 Å, where S had 1 P at 2.06 Å and 1 Al at 2.26 Å (of which 1 P is now 2.94 Å away), and lies 0.8 Å off the site. At a charge of −1, it has 1 Al at 2.13 Å, where S had 1 P at 2.06 Å and 1 Al at 2.26 Å (of which 1 P is now 3.11 Å away), and lies 1.2 Å off the site.", "At a charge of −1 the defect can capture a hole from the valence-band top, which frees 2.01 eV. The atoms then move, by 4.7 amu^½ Å in mass-weighted distance, and give 0.73 eV to phonons, so the emission peaks at 1.29 eV. Of that relaxation, 0.10 eV is the correction for the cell's size, mostly for the ions' polarisation beyond it. The motion and its forces are only those within the cell. By the forces that set off that motion, the phonons' mean energy is 35 meV, and so the Huang–Rhys factor is 21. That makes the band 0.38 eV wide at half its height in the cold, and 0.49 eV at 300 K. The two states' parabolas cross 0.57 eV up, which is the classical barrier to capture without light. Any error in HSE06's gap passes into these energies. Stiff modes rule the phonons' mean energy, so the Huang–Rhys factor is a lower bound. In our tests in GaN, this method's emission peaks were 0.15 to 0.9 eV too low.", "Cl₂ is taken as no richer than at 1000 K and 1 bar, and all else is at 0 K. With the Fermi level less than 0.36 eV below the conduction-band bottom its energy is below zero, so it would form until it had pushed the Fermi level back.", "Only the nearest neighbours are listed, so longer bonds may be left out. HSE06 often makes so wide a gap too narrow, by a few tenths of an eV or, in the widest, by over 2 eV, so levels may lie further from one edge or both than is given, and one just inside the true gap may be missed. The edges' error also passes into the formation energies of charged states, and of those with a shallow or localised carrier."]}, "run_times": {"this_property": ["Our DFT code, r²SCAN single point, 2 runs (12 atoms): 7 s (36 k-points) and 13 s (150 k-points) on 4 vCPUs (AMD EPYC).", "Our DFT code, r²SCAN single point with band energies, 4 runs (12 atoms): from 8 s (64 k-points, bands at 4 k-points) to 15 s (36 k-points, bands at 44 k-points) on 4 vCPUs (AMD EPYC), summing to 43 s.", "Our DFT code, HSE06 single point with band energies (12 atoms, 32 k-points, bands at 2 k-points): 41 s on 16 vCPUs (AMD EPYC).", "Our DFT code, r²SCAN DFPT Γ-point phonons, permittivity and Born charges with their ground state (12 atoms, 36 k-points, further k-points of its own for the field's response): 16 s on 16 vCPUs (AMD EPYC).", "pydefect, finite-size charge corrections, 10 runs: 2 to 4 s each on 4 vCPUs, summing to 27 s.", "Its runs, timed or not, include those on the perfect crystal, and any on an element, but not those behind its hull of competing phases."]}}